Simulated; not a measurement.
{"formula": "Ca12Al14O33", "space_group": "I-4", "property": "the optical frequencies, with the atoms that move in each", "method": {"name": "lattice dynamics at Γ, starting from the crystal as relaxed in LAK", "program": "VASP 6.6.1", "run_in": "LAK", "as_run": ["VASP calculated the vibrations at Γ from displacements in LAK, for the relaxed crystal."], "in_general": "The harmonic frequencies at the zone centre of the primitive cell are calculated in the ground state's own method and magnetic order, for a metal or an insulator. They leave out the longitudinal shift, anharmonicity and the rest of the zone, so they can't show that a crystal is stable. Against 15 or more crystals' measurements, r²SCAN's and HSE06's highest frequency was typically 2 or 3% off, more if soft. Our DFT code gives the force constants, or VASP the forces on displaced atoms, from which our own scripts take them. The scripts impose the crystal's symmetry and the acoustic sum rule, and find the modes.", "caveats": ["The real crystal has an extra oxide ion in a sixth of its cages, at random. This is an ordered model of it."]}, "notes": ["VASP calculated the vibrations at Γ from displacements in LAK, for the relaxed crystal."], "values": {"lowest_optical_vibration_at_Γ_in_cm⁻¹": 54, "highest_vibration_at_Γ_without_the_longitudinal_shift_in_cm⁻¹": 938}, "structure": {"cell": {"a": 12.037, "c": 11.935}, "sites": [["Ca", "4e", 0, 0, 0.3208], ["Ca", "4f", 0, 0.5, 0.5149], ["Ca", "8g", 0.1109, 0.2468, 0.1227], ["Ca", "8g", 0.1357, 0.7543, 0.6232], ["Al", "2a", 0, 0, 0], ["Al", "2c", 0, 0.5, 0.25], ["Al", "8g", 0.0164, 0.7692, 0.8564], ["Al", "8g", 0.0183, 0.7302, 0.3923], ["Al", "8g", 0.126, 0.2505, 0.6255], ["O", "2b", 0, 0, 0.5], ["O", "8g", 0.0353, 0.1924, 0.7231], ["O", "8g", 0.0373, 0.3076, 0.5247], ["O", "8g", 0.0579, 0.597, 0.3411], ["O", "8g", 0.0587, 0.8933, 0.9204], ["O", "8g", 0.0675, 0.3178, 0.9361], ["O", "8g", 0.0686, 0.1939, 0.3068], ["O", "8g", 0.1472, 0.7115, 0.8165], ["O", "8g", 0.1534, 0.7796, 0.427]], "relaxed_in": "LAK", "starting_structure": "a calculated one from the Alexandria database"}, "notes_on_the_results": {"notes": ["Optical vibrations at Γ in cm⁻¹, each with the element that has the largest share of its kinetic energy: 54 (×2, 70% O), 74 (71% Ca), 82 (×2, 81% O), 105 (47% O), 126 (×2, 53% O), 139 (56% O), 139 (×2, 50% Ca), 144 (55% Ca), 148 (68% Ca), 156 (×2, 43% O), 158 (45% Ca), 159 (58% Ca), 162 (×2, 64% Ca), 163 (47% O), 164 (55% Ca), 172 (70% Ca), 174 (×2, 74% Ca), 180 (44% O), 181 (×2, 48% Ca), 184 (59% Ca), 185 (47% Ca), 187 (60% Ca), 189 (×2, 46% Ca), 190 (74% Ca), 194 (47% Ca), 197 (×2, 57% Ca), 209 (×2, 68% Ca), 213 (53% O), 215 (56% O), 218 (×2, 46% O), 224 (50% Ca), 229 (×2, 52% O), 237 (46% O), 241 (×2, 47% O), 242 (50% O), 244 (69% O), 248 (66% Ca), 253 (68% O), 256 (50% O), 257 (×2, 53% Ca), 266 (65% Ca), 267 (48% Ca), 267 (×2, 54% O), 270 (×2, 58% Ca), 274 (56% O), 276 (64% O), 278 (×2, 58% O), 279 (62% O), 284 (65% O), 287 (×2, 58% O), 289 (43% O), 298 (×2, 58% O), 299 (60% O), 304 (68% O), 310 (74% O), 314 (×2, 64% O), 317 (76% O), 320 (79% O), 325 (×2, 68% O), 331 (81% O), 341 (86% O), 344 (×2, 54% O), 350 (69% O), 352 (49% O), 355 (×2, 47% O), 357 (49% O), 364 (×2, 55% O), 369 (67% O), 385 (69% O), 389 (×2, 74% O), 395 (77% O), 397 (80% O), 407 (×2, 62% O), 411 (80% O), 416 (62% O), 417 (75% O), 418 (×2, 76% O), 423 (75% O), 425 (×2, 76% O), 428 (76% O), 439 (77% O), 446 (×2, 77% O), 447 (80% O), 447 (74% O), 456 (61% O), 464 (×2, 60% O), 512 (×2, 57% O), 519 (63% O), 523 (63% O), 524 (69% O), 547 (61% O), 564 (69% O), 578 (×2, 61% O), 579 (62% O), 583 (55% Al), 592 (×2, 52% Al), 599 (62% O), 610 (×2, 65% Al), 611 (55% Al), 624 (57% Al), 624 (×2, 67% Al), 634 (67% Al), 637 (71% Al), 647 (56% Al), 655 (×2, 63% Al), 778 (71% O), 787 (×2, 59% O), 788 (59% O), 820 (62% O), 820 (×2, 66% O), 824 (75% O), 829 (×2, 71% O), 829 (74% O), 842 (×2, 74% O), 850 (74% O), 858 (73% O), 859 (58% O), 859 (×2, 73% O), 861 (70% O), 883 (79% O), 891 (83% O), 892 (×2, 77% O), 893 (86% O), 900 (86% O), 905 (×2, 82% O), 922 (82% O), 924 (77% O), 934 (×2, 75% O), 938 (74% O). In a polar crystal these are the transverse frequencies.", "Each element's frequency in cm⁻¹, if one of its atoms moved in every primitive cell, all in step, with the other atoms held, as a root mean square over sites and directions: Ca 237, Al 551 and O 529. The root mean square of all the frequencies at Γ, with the three acoustic ones as zero, is 490 cm⁻¹."]}, "run_times": {"this_calculation": ["VASP, LAK forces in one displaced cell for Γ phonons, 98 runs (59 atoms, 3×3×3 k-mesh): 15 to 51 min each on 16 vCPUs, summing to 48 h."]}}